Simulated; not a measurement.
{"formula": "Tl2PuGeTe4", "space_group": "P2/m", "property": "plasma frequency and Fermi velocity", "method": {"name": "r²SCAN+rVV10", "program": "The DFT code and BoltzTraP2 26.3.1", "known_error": "In our tests on 28 metals, its plasma frequencies missed the measured ones by 13% in the median and were mostly too high, most of all in the magnets Fe and FeSn, at 1.7 and 2.6 times the measured."}, "notes": ["BoltzTraP2 interpolated the bands from 319 irreducible k-points. The sums over the Fermi surface are at 300 K, without spin–orbit coupling. The plasma frequency is Drude's, unscreened. All electrons are taken to have one mean free path λ, which isn't calculated. Correlations that make electrons heavier are left out.", "In reality an actinide's 5f bands are much changed by spin–orbit coupling and by correlation, which are left out, so these figures are only a rough guide wherever those bands reach the Fermi level.", "These are the figures of the magnetic order that is given, and can change much with that order.", "The remaining notes are on the crystal's structure and ground state.", "A partly filled 5f shell has several states in r²SCAN, and a calculation can end in one that is up to 0.1 eV per atom above the lowest, with another gap and another ranking of the magnetic orders. In our tests, r²SCAN's volumes for metals with moments on plutonium ran from 6% too small to 10% too large.", "The ground state's moments on plutonium are the spins alone, without the orbital moments that spin–orbit coupling brings. The real moments on plutonium, and their order, may be quite different, and in many such metals they vanish.", "DFT can miss strong correlation in the 5f bands of plutonium, so the real states at the Fermi level may be quite different.", "The ground state's two gaps alone don't show whether spin–orbit coupling has inverted the bands.", "r²SCAN+rVV10 can give a metal moments that are too large, or that the real one lacks, and can choose the wrong order."], "caution": "Some of these results are doubtful; see the notes after them.", "structure": {"cell": {"a": 7.675, "b": 4.416, "c": 8.165, "beta": 107.67}, "sites": [["Tl", "1a", 0, 0, 0], ["Tl", "1e", 0.5, 0.5, 0], ["Pu", "1f", 0, 0.5, 0.5], ["Ge", "1g", 0.5, 0, 0.5], ["Te", "2m", 0.2432, 0, 0.7139], ["Te", "2n", 0.2658, 0.5, 0.2909]], "relaxed_in": "r²SCAN+rVV10", "starting_structure": "a calculated one from the Alexandria database"}, "values": {"plasma_frequency_eV": 0.3, "rms_fermi_velocity_1e5_m_per_s": 1.27, "resistivity_times_mean_free_path_1e-16_ohm_m2": 824, "lowest_plasma_frequency_eV": 0.21, "highest_plasma_frequency_eV": 0.37, "resistivity_times_mean_free_path_along_best_axis_1e-16_ohm_m2": 633, "resistivity_times_mean_free_path_along_worst_axis_1e-16_ohm_m2": null}, "ground_state": {"method": "r²SCAN+rVV10", "program": "dft", "energy_above_hull_meV_per_atom": 70, "magnetic_order": "antiferromagnetic"}, "notes_on_the_results": {"notes": ["The plasma frequency is 0.37 eV along b, 0.31 at 3° from [101] and 0.21 along [10−1], with a root mean square of 0.30. On their own k-mesh, these sums have 0.071 states per eV and atom at the Fermi level.", "The resistivity times λ is 633 × 10⁻¹⁶ Ω m² along b, 784 at 14° from [101] and 1300 at 11° from [10−1], with a harmonic mean of 824. A product of over 999 isn't given as a value, since it is only rough, and the k-mesh's noise can make it far too low.", "In this method it has few carriers, whose number rests on a slight overlap of the bands, so these figures are only rough.", "The remaining notes are on the crystal's structure and ground state.", "The ground state's bands, in r²SCAN+rVV10, touch or overlap only slightly, and that functional can close a real gap."]}, "run_times": {"this_property": ["r²SCAN+rVV10 single point with band energies, 5 runs (16 atoms, 192 k-points, spin-polarised): from 4.6 min (bands at 46 k-points) to 19 min (bands at 319 k-points) on 16 vCPUs (Intel Xeon), summing to 50 min.", "BoltzTraP2, band interpolation and Boltzmann transport, 3 runs (16 atoms, 14 bands): from 3 s (46 irreducible k-points) to 3 s (319 irreducible k-points) on 4 vCPUs (AMD EPYC), summing to 9 s.", "Together these used 13 vCPU-hours."]}}